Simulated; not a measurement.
{"formula": "TaRuPt2", "space_group": "I4/mmm", "property": "Mössbauer parameters", "of": {"nucleus": "99Ru"}, "method": {"name": "r²SCAN", "program": "dft", "known_error": "In our tests its isomer shifts missed 11 measured ones by 0.06 mm/s on average, of a range of 1.9."}, "notes": ["The parameters are for atoms at rest. Velocities are for the γ ray of 89.4 keV. The coupling is eQVzz, for the excited level's tabulated quadrupole moment Q of +231 mb (Stone, IAEA, INDC(NDS)-0833, 2021).", "The hyperfine field rests on the calculated magnetic order, leaves out its orbital and dipolar parts, which can be as large, and isn't given as a value. In our tests on two oxides, with parallel spins, it was 0.9 and 2.9 times the measured one.", "The isomer shift is against Ru metal, from the density at the nucleus by a straight line that is fitted to the measured shifts of 11 sites. Four of those are complex ions, which we calculated in salts of our own choice. We haven't compared this nucleus's calculated couplings with measured ones.", "Spin–orbit coupling is left out, which can move the gradients at and beside Ta and Pt. In our tests it moved some heavy elements' by next to nothing, and Bi's in Bi₂Se₃ by over half.", "The gradients are those of the magnetic state, whose order, uneven filling of the orbitals or slight distortion can give a site a gradient or an asymmetry that the structure's symmetry forbids.", "The remaining notes are on the crystal's structure and ground state.", "The magnetic orders were compared without spin–orbit coupling, which is strong on Ru, and can change which is lowest.", "r²SCAN can give a metal moments that are too large, or that the real one lacks, and can choose the wrong order."], "values": {"sites": {"Ru": {"isomer_shift_mm_per_s": -0.27, "quadrupole_coupling_mm_per_s": -0.67, "Vzz_1e21_V_per_m2": -8.63, "asymmetry": 0, "Vzz_axis": "along c", "contact_hyperfine_field_T": null}}}, "structure": {"cell": {"a": 3.869, "c": 8.137}, "sites": [["Ta", "2a", 0, 0, 0], ["Ru", "2b", 0, 0, 0.5], ["Pt", "4d", 0, 0.5, 0.25]], "relaxed_in": "r²SCAN", "starting_structure": "a calculated one from the Alexandria database"}, "ground_state": {"method": "r²SCAN", "program": "dft", "energy_above_hull_meV_per_atom": 79, "magnetic_order": "ferromagnetic"}, "notes_on_the_results": {"notes": ["At Ru the calculation gives a contact hyperfine field of −16.7 T, counted as positive along the crystal's net spin moment.", "By Löwdin's projections, Ru's d orbitals hold 7.37 electrons, and dxy + dx²−y² − (dxz + dyz)/2 − dz² is −0.04, with z along the axis of Vzz. These counts move charge from anions to cations, so they compare only between sites with like neighbours, and to about 0.03 electron. A positive imbalance makes Vzz more positive, but uneven p orbitals, which aren't counted, often outweigh it."]}, "run_times": {"this_property": ["r²SCAN single point with electric field gradients, 2 runs (4 atoms, spin-polarised): 42 s (6,615 k-points) and 76 s (18,000 k-points) on 16 vCPUs (Intel Xeon).", "r²SCAN single point (4 atoms, 3,456 k-points, spin-polarised): 2.4 min on 4 vCPUs (Intel Xeon).", "Together these used 41 vCPU-minutes."]}}